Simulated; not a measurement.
{"formula": "KCuRhBr6", "space_group": "C2", "property": "relaxed structure and formation energy", "method": {"name": "r²SCAN+rVV10", "program": "dft"}, "notes": ["A learned potential took the relaxation's first steps, and DFT finished it. No distortion of lower symmetry was looked for, except any that an order of spins or orbitals brings, so the crystal may be unstable against one.", "The hull is built from a list of measured and predicted phases of these elements, in the same method. Most of those were relaxed by a learned potential and then loosely by DFT, which in a few left the potential's cell as it was.", "In our tests the cohesive energies of 22 transition metals missed by 0.4 eV per atom on average, and a compound carries its elements' errors in proportion.", "A label such as Br1 counts that element's sites, in the structure's order.", "The formation energy is relative to bcc K, fcc Cu, fcc Rh and solid Br₂.", "Our list of phases has no other structure of this formula, so none was compared.", "r²SCAN binds monovalent Cu in halides too weakly against divalent Cu and the metal, by 0.3 to 0.5 eV for each Cu atom in our tests against measurement. So it makes the real CuCl, CuBr and CuI unstable, and halides with less Cu too stable.", "Without a U, the gap in r²SCAN+rVV10 of a compound with moments on an open d shell can be several times too narrow.", "r²SCAN+rVV10 can choose the wrong magnetic order, or give one to a crystal that really has none."], "caution": "Some of these results are doubtful; see the notes after them.", "structure": {"cell": {"a": 6.444, "b": 11.461, "c": 7.162, "beta": 90.92}, "sites": [["K", "2a", 0, 0, 0], ["Cu", "2b", 0, 0.3353, 0.5], ["Rh", "2b", 0, 0.6731, 0.5], ["Br", "4c", 0.1417, 0.5157, 0.3043], ["Br", "4c", 0.1846, 0.823, 0.3109], ["Br", "4c", 0.193, 0.1875, 0.2859]], "relaxed_in": "r²SCAN+rVV10", "before_relaxation": {"source": "a calculated one from the Alexandria database", "space_group": "P312", "cell": {"a": 6.672, "c": 7.404}, "sites": [["K", "1a", 0, 0, 0], ["Cu", "1d", "1/3", "2/3", 0.5], ["Rh", "1f", "2/3", "1/3", 0.5], ["Br", "6l", 0.3731, 0.0108, 0.6934]]}}, "values": {"formation_energy_eV_per_atom": -0.771, "energy_above_hull_meV_per_atom": 62, "cohesive_energy_eV_per_atom": 2.97, "band_gap_eV": 0.33, "gap_is_direct": false, "least_direct_gap_eV": 0.38, "density_g_per_cm3": 4.3, "volume_Å3_per_atom": 29.38, "magnetic_order": "ferromagnetic", "kind_of_order_is_decided_in_this_method": false, "net_moment_μB_per_formula_unit": 1.0, "dimensions_of_bonding": 3, "is_polar": true, "nearest_neighbours_Å": {"Cu–Br": 2.43, "Rh–Br": 2.47, "K–Br": 3.21}, "neighbours": {"K": "6 Br (4 at 3.21 and 2 at 3.22 Å) [KBr₆ octahedron, angles 79 to 104°]", "Cu": "6 Br (2 at 2.43, 2 at 2.61 and 2 at 2.67 Å) [CuBr₆ octahedron, angles 78 to 99°]", "Rh": "6 Br (2 at 2.47, 2 at 2.49 and 2 at 2.50 Å) [RhBr₆ octahedron, angles 85 to 96°]", "Br1": "1 Rh at 2.47 Å, 1 Cu at 2.67 Å (Rh–Br–Cu 98°) and 1 K at 3.21 Å", "Br2": "1 Cu at 2.43 Å, 1 Rh at 2.50 Å (Cu–Br–Rh 98°) and 1 K at 3.22 Å", "Br3": "1 Rh at 2.49 Å, 1 Cu at 2.61 Å (Rh–Br–Cu 94°) and 1 K at 3.21 Å"}, "shortest_distances_of_other_pairs_Å": {"Cu–Rh": 3.72}, "lowest_mixture_of_other_formulas": [{"formula": "KCuBr3", "space_group": "P2_1/c", "share_of_atoms": 0.556, "formation_energy_eV_per_atom": -1.048, "structure_is_by_analogy": true}, {"formula": "RhBr3", "space_group": "C2/m", "share_of_atoms": 0.444, "formation_energy_eV_per_atom": -0.563, "structure_is_from": "the Materials Project"}], "energy_above_that_mixture_meV_per_atom": 62}, "notes_on_the_results": {"notes": ["The lowest orders that were compared lie within 1 meV per magnetic atom of each other, so in this method the crystal would order only below about 10 K, if at all, unless other pairs of spins couple more strongly.", "The crystal's relaxation began in space group P312 with 9 atoms in the primitive cell, and didn't keep that symmetry.", "Through its 6 Br, Cu shares edges with 3 Rh. Through its 6 Br, Rh shares edges with 3 Cu. That count leaves out K.", "The magnetic order is undecided, since the lowest states are too close to rank with confidence.", "The starting structure's symmetry leaves electrons in a partly filled degenerate level, so strains that split it were tried too, and led to this state.", "The band gap is indirect, from a point near k = (0.54, 0, −0.24) to a point near k = (0.45, 0, 0.38). Both edges of the gap belong to the minority spin. The least direct gap within one spin lies at a point near k = (0.43, 0, −0.43). Here k is in the reciprocal axes of the conventional cell."], "on_the_method": {"known_error": "On compounds with a large volume per atom in our tests, it missed measured formation enthalpies by 0.06 eV per atom and volumes by 1.7% on average. Its competing phases and elements may have used any of our builds. Put on one zero, their energies agreed within 0.13 meV per atom in nine of ten, but about one magnetic run in fifty ended in another state."}}, "run_times": {"relaxation_and_ground_state": ["The learned potential PET-MAD, first guess at the structure, which DFT may not use (9 atoms): 14 s on 4 vCPUs (AMD EPYC).", "r²SCAN+rVV10 single point, 15 runs (9 atoms): from 12 s (48 k-points, spin-polarised) to 37 s (4×4×4 k-mesh, spin-polarised, light settings) on 4 vCPUs (Intel Xeon), summing to 5.3 min.", "r²SCAN+rVV10 single point, 16 runs (spin-polarised): from 9 s (18 atoms, 50 k-points, light settings) to 37 s (18 atoms, 72 k-points) on 16 vCPUs (Intel Xeon), summing to 5.0 min.", "r²SCAN+rVV10 relaxation, 3 runs (spin-polarised): from 28 s (9 atoms, 180 k-points, 6 steps) to 53 s (18 atoms, 72 k-points, 7 steps) on 16 vCPUs (Intel Xeon), summing to 2.2 min.", "r²SCAN+rVV10 single point with band energies, 2 runs (9 atoms, 144 k-points, spin-polarised): 25 s (bands at 33 k-points) and 51 s (bands at 169 k-points) on 16 vCPUs (Intel Xeon).", "Together these used 2.6 vCPU-hours."]}}